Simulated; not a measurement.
{"formula": "TlCuMnCl6", "space_group": "C2", "property": "band gap", "method": {"name": "HSE06, without phonons or spin–orbit coupling, but for the values that name the coupling", "program": "dft", "known_error": "In our tests on 44 magnetic insulators of 3d metals, HSE06 missed the measured gap, mostly an edge of absorption, by 0.7 eV on average, and was usually too wide."}, "notes": ["The least direct gap is taken within one spin.", "HSE06's band edges were sought on its k-mesh, at points where the ground state's bands lie at or near their edges, and where its own levels pointed to a narrower gap. So a place that symmetry doesn't fix is usually taken from those bands, and is only rough.", "HSE06 can hold up moments and open a false gap in a compound that is really a metal, as many with one d electron or a mixed valence are.", "That is with the moments along c, and is only an estimate, since a magnet's band edges may be other states in the two methods.", "Coordinates of k are in the reciprocal axes of the conventional cell.", "The remaining notes are on the crystal's structure and ground state.", "r²SCAN binds monovalent Cu in halides too weakly against divalent Cu and the metal, by 0.3 to 0.5 eV for each Cu atom in our tests against measurement. So it makes the real CuCl, CuBr and CuI unstable, and halides with less Cu too stable.", "r²SCAN+U+rVV10 can choose the wrong magnetic order, or give one to a crystal that really has none."], "values": {"band_gap_eV": 1.24, "gap_type": "indirect", "valence_top_at": "near k = (0.67, 0, −0.15)", "conduction_bottom_at": "near k = (0, 0.48, 0)", "least_direct_gap_eV": 1.36, "least_direct_gap_at": "zone-boundary point k = (0, 1, 0)", "band_gap_with_spin_orbit_eV": 1.23, "sizes_of_the_largest_moments_within_atomic_spheres_μB": {"Mn": 3.75, "Cu": 0.67, "Cl": 0.1}}, "structure": {"cell": {"a": 6.702, "b": 10.333, "c": 6.837, "beta": 95.01}, "sites": [["Tl", "2a", 0, 0, 0], ["Cu", "2b", 0, 0.6828, 0.5], ["Mn", "2b", 0, 0.3435, 0.5], ["Cl", "4c", 0.1162, 0.5148, 0.7046], ["Cl", "4c", 0.159, 0.198, 0.7118], ["Cl", "4c", 0.1759, 0.8292, 0.6906]], "relaxed_in": "r²SCAN+U+rVV10 (U = 1.7 eV on Mn)", "starting_structure": "a calculated one from the Alexandria database"}, "ground_state": {"method": "r²SCAN+U+rVV10", "program": "dft", "energy_above_hull_meV_per_atom": 80, "band_gap_eV": 0.37, "band_gap_with_spin_orbit_eV": 0.35, "magnetic_order": "ferromagnetic"}, "notes_on_the_results": {"notes": ["Both edges belong to the majority spin.", "The gap with spin–orbit coupling is HSE06's, less the 0.01 eV that the coupling takes from the gap in r²SCAN+U+rVV10 on this structure.", "The coupling changes the ground state's gap by at most a third, and on average narrows its direct gaps by under a third of the least one, so the bands are taken not to be inverted by it."]}, "run_times": {"this_property": ["HSE06 single point with band energies (9 atoms, 32 k-points, bands at 6 k-points, spin-polarised): 38 s on 16 vCPUs (AMD EPYC)."]}}